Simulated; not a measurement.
{"material": "amorphous SiO₂/largely crystalline HfO₂ with an oxide layer of Sr, at 10.9×10¹⁴ cations/cm²", "family": "thinner and thicker dipole layers between amorphous silica and largely crystalline hafnia", "design": {"dopant": "Sr", "codopant": null, "share": 50, "cations": 12}, "added_cations_1e14_per_cm2": {"Sr": 10.88}, "method": "Learned potentials made this structure. NEP89 quenched the two films, and PET-MAD relaxed them, and then, with every mass set to 25 u, melted the middle of the stack at 5000 K, held it at 3200 K for 4.5 ps, cooled it to 1400 K in 9 ps and then to 100 K, and relaxed it. r²SCAN at 500 eV (PAW, Γ point, dipole correction) then relaxed it for up to 12 steps, towards 0.12 eV/Å. Atoms tagged 0 stayed where the potentials put them, and those tagged 2 moved as one body. The undoped stacks' and crystalline oxides' values were calculated beforehand in the DFT code, with the same PAW files. A threshold shift is the vacuum step of a blank, which is the same stack with a layer of HfO₂, less this stack's. The blank's layer has as many cations as this one. What HSE06 adds to the blank is taken from a blank with eight. No cell was tested for whether bonds still join the silica to the hafnia.", "check_against_measurements": "At this dose the method failed its check. With La, Al and Y, mean shifts from the blank were 0.37 V off, where predicting no shift gives 0.29, though the three came out in the measured order. From the stack with no layer, which wasn't the check's zero, they were 0.20 V off. The measured values were interpolated or scaled from other doses, and the other elements and quantities are unchecked at this one. Measured with Sr alone, in other stacks: the most negative of five caps of unknown dose (Kirsch et al., Applied Physics Letters, 2008), whose shifts were 0.25 to 0.6 V in size (Sivasubramani et al., VLSI Symposium 2007).", "limits": "There is no silicon channel, gate metal or fixed charge, and the layer was put at the interface by hand. The potentials have no explicit long-range electrostatics. PET-MAD's energies favour large dipoles more than r²SCAN's do, so it probably exaggerates differences between layers. The slab's free faces can set its gap. The melt's height is fixed by an assumed volume for each oxide, which the added thickness mostly repeats.", "note": "This is one small glass. Its step scatters from glass to glass by 0.6 to 1.2 V, depending on the layer, so only the mean of many is a prediction. A state's shares are as the DFT code divides it among the atoms, and another division would give other shares.", "zero_of_the_shifts": "The blank only adds HfO₂ to HfO₂, which should shift nothing, yet its vacuum step lies 0.41 ± 0.05 V from that of the stack with no layer, for an unknown cause. So the zero of these shifts is unsure by about that much, and those from the blank were mostly more negative than the measured ones.", "threshold_shift_of_all_cells_V": {"mean": -1.608, "standard_error": 0.092, "cells": 128, "mean_from_the_stack_with_no_layer": -1.198}, "r2SCAN": {"vacuum_step_hafnia_less_silica_eV": 0.602, "slab_gap_eV": 2.706, "highest_filled_state_shares": {"Si": 0.0, "O": 0.93, "Hf": 0.01, "Sr": 0.06}, "lowest_empty_state_shares": {"Si": 0.39, "O": 0.59, "Hf": 0.0, "Sr": 0.02}, "threshold_shift_V": -2.515, "largest_force_left_eV_per_angstrom": 0.11, "dopants": {"Sr": {"effective_coordination_number": 4.89, "oxygen_bond_angstrom": 2.5, "share_of_its_oxygens_on_Si": 0.59, "share_of_its_oxygens_on_Hf": 0.41}}, "Si_O_Si_bridges": 41, "oxygens_on_one_Si": 14, "O_O_bonds": 0}, "structure_from_the_learned_potentials": {"cell_angstrom": [10.5, 10.5, 30.0], "elements": "Si O Si O O O O O O Si O O O O Si Si O Si O Si O O O O Si O Si Si O O Si O O Si Si Si O O O Si O Si O O O Si Si Si Si O O O O O O O O O O O Si Si O O Si O O Si O O O O O O O Hf Hf O O Hf O O O Hf O O Hf O Hf O O Hf O Hf O O Hf Hf O O Hf O O Hf O O O O Hf Hf Hf O O O O O Hf O Hf O O O O O O O O Hf Hf O O O Hf Hf Hf O O O O O O Hf Hf O O Sr O Sr Sr Sr Sr Sr Sr Sr O O O O O O O Sr Sr O Sr O Sr O", "tags": "000101000011010100011110011110011111011001010010000110010001110111100011112121111121212121212111112212112121222211122122222112111221221212221222111111111111111111111111", "positions_angstrom": [[9.522, 5.212, 6.291], [1.116, 10.161, 7.502], [8.882, 2.516, 6.284], [1.659, 10.01, 11.508], [2.77, 6.05, 5.459], [8.171, 7.173, 12.229], [8.828, 3.955, 5.508], [6.67, 3.954, 8.857], [2.35, 8.626, 5.577], [1.227, 9.735, 5.912], [5.201, 8.148, 15.154], [8.586, 3.68, 13.079], [7.623, 1.512, 6.017], [4.312, 8.323, 9.944], [9.323, 7.994, 6.231], [3.416, 4.386, 9.016], [2.025, 3.406, 5.196], [4.542, 7.228, 8.742], [2.175, 1.933, 7.247], [2.882, 0.39, 10.913], [10.217, 9.726, 9.711], [0.792, 1.834, 9.44], [2.549, 1.935, 11.379], [5.944, 7.46, 7.923], [6.15, 8.318, 6.543], [4.218, 10.336, 11.608], [0.069, 9.667, 11.342], [7.268, 7.736, 10.978], [2.887, 0.336, 9.301], [8.635, 5.38, 7.659], [1.447, 2.0, 5.79], [8.218, 8.21, 9.715], [6.354, 2.306, 10.871], [10.12, 4.113, 12.94], [8.622, 1.055, 16.035], [1.394, 2.826, 10.593], [1.71, 0.561, 5.069], [4.295, 3.102, 9.381], [6.422, 9.053, 11.497], [3.375, 7.465, 6.027], [9.518, 6.581, 5.449], [9.679, 7.133, 12.908], [7.717, 8.217, 6.123], [4.13, 5.773, 9.378], [3.365, 7.484, 7.652], [2.111, 4.739, 6.172], [4.399, 7.115, 14.154], [8.258, 4.146, 8.634], [6.875, 0.624, 7.184], [3.033, 4.495, 7.468], [9.944, 7.774, 7.737], [9.715, 7.372, 14.462], [8.966, 4.486, 10.017], [5.924, 9.937, 6.636], [8.842, 2.826, 7.882], [0.002, 8.092, 11.809], [4.935, 7.755, 5.572], [0.576, 4.932, 6.671], [10.242, 9.147, 5.543], [2.958, 6.886, 14.891], [9.037, 9.195, 8.737], [5.873, 2.631, 9.389], [5.98, 1.523, 8.176], [10.298, 5.676, 12.416], [4.792, 8.785, 11.433], [6.287, 6.594, 10.563], [9.733, 0.173, 12.202], [1.67, 0.915, 8.399], [10.326, 1.927, 5.912], [8.086, 10.448, 8.029], [2.007, 4.2, 9.911], [5.106, 5.668, 13.89], [4.799, 9.947, 17.414], [3.042, 6.47, 19.15], [1.388, 4.621, 24.926], [1.353, 10.139, 19.424], [8.393, 6.066, 23.396], [8.374, 1.03, 21.151], [10.056, 8.983, 19.063], [10.126, 7.668, 20.746], [10.201, 6.299, 19.229], [1.363, 1.006, 21.254], [6.636, 2.23, 22.92], [10.115, 2.439, 20.708], [1.382, 2.178, 24.864], [6.619, 6.506, 19.32], [3.137, 3.473, 24.503], [1.426, 6.282, 21.243], [6.638, 3.48, 24.507], [10.054, 3.832, 19.147], [4.891, 9.872, 24.923], [2.986, 2.279, 20.795], [10.135, 7.473, 22.906], [3.133, 7.696, 20.82], [8.415, 6.329, 21.231], [1.324, 8.791, 20.973], [8.426, 10.28, 19.348], [4.932, 10.281, 19.311], [6.641, 10.2, 23.11], [8.394, 9.878, 24.921], [6.763, 2.339, 20.782], [3.141, 4.944, 23.111], [6.37, 3.904, 19.542], [6.662, 7.832, 20.816], [10.138, 10.199, 23.099], [1.327, 3.529, 20.889], [3.136, 2.223, 22.915], [8.036, 5.233, 17.523], [4.891, 0.815, 23.401], [10.141, 8.727, 24.489], [1.389, 0.812, 23.388], [10.13, 2.227, 22.909], [10.227, 1.054, 19.22], [3.05, 1.905, 15.259], [6.704, 9.12, 19.142], [8.389, 2.185, 24.872], [4.891, 6.062, 23.4], [4.969, 5.31, 17.314], [3.142, 8.725, 24.493], [6.651, 7.478, 22.914], [3.145, 7.472, 22.91], [3.143, 10.196, 23.102], [4.885, 4.624, 24.931], [2.957, 1.14, 19.154], [3.178, 9.098, 19.342], [1.391, 7.43, 24.859], [4.886, 1.36, 21.154], [1.396, 4.982, 19.423], [8.41, 5.097, 19.525], [8.401, 7.434, 24.871], [6.64, 4.951, 23.117], [8.899, 2.511, 16.684], [8.389, 0.819, 23.394], [1.39, 6.058, 23.392], [4.845, 5.314, 19.299], [4.884, 2.18, 24.877], [8.401, 3.568, 20.992], [4.896, 7.431, 24.869], [8.39, 4.628, 24.928], [10.14, 4.945, 23.107], [4.948, 8.918, 20.988], [6.646, 8.728, 24.499], [10.136, 3.474, 24.499], [1.392, 9.872, 24.914], [4.245, 7.919, 12.664], [6.623, 7.204, 16.986], [4.827, 6.32, 21.229], [7.779, 1.364, 12.635], [4.931, 0.182, 15.258], [3.215, 8.086, 17.094], [1.501, 1.844, 17.137], [0.003, 6.174, 9.829], [3.244, 4.533, 15.48], [6.668, 3.224, 17.193], [9.982, 0.602, 15.235], [1.661, 4.438, 17.488], [7.231, 1.154, 15.129], [8.41, 10.372, 17.201], [0.526, 3.826, 14.243], [1.525, 9.879, 17.399], [3.512, 3.903, 19.76], [10.178, 8.933, 16.37], [9.997, 4.639, 16.377], [8.43, 8.878, 20.962], [1.191, 1.461, 13.738], [0.351, 3.192, 11.741], [6.615, 4.785, 12.025], [6.677, 1.202, 19.126]]}, "structure_after_r2SCAN": {"cell_angstrom": [10.5, 10.5, 30.0], "elements": "Si O Si O O O O O O Si O O O O Si Si O Si O Si O O O O Si O Si Si O O Si O O Si Si Si O O O Si O Si O O O Si Si Si Si O O O O O O O O O O O Si Si O O Si O O Si O O O O O O O Hf Hf O O Hf O O O Hf O O Hf O Hf O O Hf O Hf O O Hf Hf O O Hf O O Hf O O O O Hf Hf Hf O O O O O Hf O Hf O O O O O O O O Hf Hf O O O Hf Hf Hf O O O O O O Hf Hf O O Sr O Sr Sr Sr Sr Sr Sr Sr O O O O O O O Sr Sr O Sr O Sr O", "tags": "000101000011010100011110011110011111011001010010000110010001110111100011112121111121212121212111112212112121222211122122222112111221221212221222111111111111111111111111", "positions_angstrom": [[9.522, 5.212, 6.291], [1.116, 10.161, 7.502], [8.882, 2.516, 6.284], [1.624, 9.988, 11.482], [2.77, 6.05, 5.459], [8.086, 7.075, 12.069], [8.828, 3.955, 5.508], [6.67, 3.954, 8.857], [2.35, 8.626, 5.577], [1.227, 9.735, 5.912], [4.884, 8.141, 14.808], [8.445, 3.716, 12.936], [7.623, 1.512, 6.017], [4.293, 8.449, 9.798], [9.323, 7.994, 6.231], [3.369, 4.4, 9.026], [2.025, 3.406, 5.196], [4.542, 7.228, 8.742], [2.175, 1.933, 7.247], [2.84, 0.403, 10.92], [10.269, 9.645, 9.622], [0.741, 1.808, 9.394], [2.475, 1.943, 11.356], [5.944, 7.46, 7.923], [6.15, 8.318, 6.543], [4.184, 10.359, 11.605], [0.04, 9.622, 11.256], [7.182, 7.715, 10.87], [2.884, 0.36, 9.306], [8.635, 5.38, 7.659], [1.447, 2.0, 5.79], [8.164, 8.236, 9.66], [6.276, 2.301, 10.85], [9.99, 4.085, 12.804], [8.151, 1.059, 15.707], [1.319, 2.805, 10.55], [1.71, 0.561, 5.069], [4.275, 3.131, 9.35], [6.353, 9.014, 11.455], [3.375, 7.465, 6.027], [9.518, 6.581, 5.449], [9.576, 7.051, 12.781], [7.717, 8.217, 6.123], [4.014, 5.811, 9.407], [3.365, 7.484, 7.652], [2.111, 4.739, 6.172], [4.133, 7.057, 13.846], [8.258, 4.146, 8.634], [6.875, 0.624, 7.184], [3.033, 4.495, 7.468], [9.944, 7.774, 7.737], [9.513, 7.219, 14.336], [8.98, 4.495, 9.994], [5.924, 9.937, 6.636], [8.842, 2.826, 7.882], [-0.078, 8.063, 11.752], [4.935, 7.755, 5.572], [0.576, 4.932, 6.671], [10.242, 9.147, 5.543], [2.656, 6.832, 14.469], [9.031, 9.18, 8.706], [5.843, 2.639, 9.369], [5.98, 1.523, 8.176], [10.253, 5.635, 12.275], [4.723, 8.807, 11.321], [6.171, 6.624, 10.386], [9.657, 0.168, 11.989], [1.67, 0.915, 8.399], [10.326, 1.927, 5.912], [8.086, 10.448, 8.029], [1.949, 4.176, 9.878], [4.91, 5.642, 13.616], [4.335, 9.983, 16.992], [2.62, 6.482, 18.686], [0.938, 4.583, 24.454], [0.91, 10.131, 18.999], [7.944, 6.028, 22.924], [7.927, 1.01, 20.693], [9.623, 8.979, 18.618], [9.682, 7.639, 20.279], [9.754, 6.293, 18.736], [0.927, 0.975, 20.778], [6.186, 2.192, 22.448], [9.678, 2.416, 20.25], [0.932, 2.139, 24.392], [6.183, 6.478, 18.866], [2.687, 3.435, 24.031], [0.98, 6.258, 20.767], [6.188, 3.442, 24.035], [9.64, 3.833, 18.709], [4.441, 9.833, 24.451], [2.55, 2.269, 20.349], [9.685, 7.435, 22.433], [2.698, 7.691, 20.362], [7.975, 6.301, 20.761], [0.877, 8.764, 20.52], [7.967, 10.267, 18.941], [4.495, 10.278, 18.887], [6.191, 10.162, 22.638], [7.944, 9.84, 24.449], [6.313, 2.32, 20.327], [2.691, 4.906, 22.639], [5.911, 3.889, 19.114], [6.214, 7.803, 20.363], [9.688, 10.161, 22.627], [0.89, 3.497, 20.447], [2.686, 2.185, 22.443], [7.574, 5.164, 17.088], [4.442, 0.776, 22.929], [9.691, 8.689, 24.017], [0.939, 0.773, 22.916], [9.68, 2.189, 22.437], [9.789, 1.047, 18.76], [2.741, 1.884, 14.944], [6.254, 9.106, 18.708], [7.94, 2.147, 24.4], [4.442, 6.024, 22.927], [4.557, 5.271, 16.868], [2.693, 8.687, 24.021], [6.202, 7.44, 22.442], [2.695, 7.433, 22.438], [2.693, 10.158, 22.63], [4.435, 4.585, 24.459], [2.516, 1.15, 18.702], [2.728, 9.109, 18.9], [0.941, 7.392, 24.386], [4.443, 1.321, 20.676], [0.969, 4.978, 19.02], [7.948, 5.056, 19.093], [7.951, 7.396, 24.399], [6.19, 4.912, 22.645], [8.505, 2.487, 16.348], [7.939, 0.78, 22.922], [0.94, 6.019, 22.92], [4.398, 5.303, 18.847], [4.434, 2.142, 24.404], [7.958, 3.535, 20.523], [4.446, 7.393, 24.397], [7.94, 4.59, 24.456], [9.69, 4.906, 22.635], [4.498, 8.894, 20.542], [6.196, 8.69, 24.027], [9.687, 3.436, 24.027], [0.942, 9.833, 24.442], [4.026, 7.829, 12.351], [6.257, 7.131, 16.558], [4.388, 6.296, 20.76], [7.698, 1.313, 12.578], [4.546, 0.188, 14.845], [2.797, 8.123, 16.654], [1.157, 1.914, 16.826], [0.02, 6.176, 9.792], [2.836, 4.491, 15.132], [6.19, 3.194, 16.741], [9.369, 0.558, 14.737], [1.289, 4.441, 17.097], [6.739, 1.258, 14.846], [7.937, 10.35, 16.81], [0.366, 3.76, 14.108], [1.09, 9.925, 16.934], [3.072, 3.898, 19.336], [9.714, 8.922, 16.092], [9.596, 4.636, 16.09], [7.991, 8.851, 20.512], [0.875, 1.356, 13.588], [0.219, 3.139, 11.633], [6.45, 4.776, 11.916], [6.246, 1.194, 18.671]]}, "run_times": ["melt and quench of 2 cells with the learned potential PET-MAD, 64 runs (168 atoms): 3,206 to 5,577 s each on 4 vCPUs (AMD EPYC, Intel Xeon).", "r²SCAN relaxation, 128 runs (168 atoms): 98 to 1,326 s each on 16 vCPUs (AMD EPYC, Intel Xeon).", "HSE06 single point, 4 runs (168 atoms): 426 to 1,154 s each on 16 vCPUs (AMD EPYC, Intel Xeon)."]}